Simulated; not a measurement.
{"formula": "La2CoCrO6", "space_group": "R-3", "property": "phonon spectrum", "method": {"name": "harmonic phonons by finite displacements in r²SCAN+U", "program": "The DFT code for the forces and phonopy 4.13 for the interpolation, with our own scripts for the force constants and sums", "known_error": "In our tests of r²SCAN on magnetic insulators, mostly with a U, the highest optical frequency at Γ, without any longitudinal shift, was typically 1% from the measured one and at worst 35% (17 crystals), and the entropy, which lacks the spins' part, up to 22% too low (4)."}, "notes": ["The force constants are from frozen waves at 4 distinct wavevectors, on a superlattice that is at least 10 Å across.", "The LO–TO splitting is from Born charges and ε∞ found by perturbation theory with PBEsol+U, on the crystal as relaxed in PBEsol+U, with a U of 3.32 eV on Co and 2.8 eV on Cr, so the longitudinal modes and the highest frequency are less sure than the rest.", "The sums over the modes are given whether or not the crystal survives to each temperature, and leave out anharmonicity, thermal expansion and the spins' part.", "An instability between the calculated wavevectors could be missed, as could a weak one to a uniform strain.", "The Debye temperature is that of a Debye spectrum with the same mean frequency, and can lie far from the usual one, which rests on the sound waves.", "The dispersion's lines are in the reciprocal axes of the conventional cell, and run from Γ up to the wave that doubles the primitive cell. A point with * is interpolated, which is least sure for the lowest branches, and can make a real mode imaginary. At ζ = 0 the longitudinal modes have their shift for that direction.", "Wavevectors q are in the reciprocal axes of the conventional cell.", "The remaining notes are on the crystal's structure and ground state.", "In our tests on oxides, the gap in r²SCAN with a U missed measured ones by 0.5 eV on average, and was about as often too wide as too narrow.", "r²SCAN+U can choose the wrong magnetic order, or give one to a crystal that really has none."], "values": {"has_imaginary_modes": false, "highest_frequency_cm-1": 709, "optical_frequencies_at_gamma_cm-1": [68, 68, 127, 138, 170, 170, 172, 172, 269, 269, 277, 327, 357, 357, 367, 376, 420, 422, 422, 436, 436, 547, 560, 560, 565, 565, 702], "frequencies_at_zone_boundary_cm-1": {"q = (0, 1/2, 1)": [73, 87, 105, 120, 130, 134, 190, 196, 198, 243, 247, 268, 281, 308, 315, 319, 352, 358, 369, 394, 416, 445, 496, 521, 547, 556, 559, 560, 651, 685], "q = (1/2, 0, 1/2)": [85, 96, 110, 114, 124, 131, 167, 172, 190, 203, 260, 262, 278, 286, 316, 328, 346, 360, 372, 391, 416, 421, 507, 510, 536, 547, 577, 579, 677, 709], "q = (0, 0, 3/2)": [109, 109, 119, 119, 123, 132, 204, 204, 208, 208, 274, 282, 315, 315, 322, 322, 324, 340, 419, 419, 429, 429, 444, 448, 546, 546, 578, 578, 669, 705]}, "dispersion_cm-1": {"(ζ, 0, 0)": {"ζ = 0": [0, 0, 0, 68, 68, 127, 138, 170, 170, 172, 215, 269, 271, 277, 327, 357, 367, 371, 376, 420, 422, 436, 436, 481, 547, 560, 560, 565, 668, 702], "ζ = 3/4*": [89, 100, 107, 120, 136, 140, 183, 192, 197, 206, 235, 283, 290, 299, 318, 336, 349, 369, 374, 392, 420, 426, 482, 491, 542, 558, 560, 579, 668, 699], "ζ = 3/2": [73, 87, 105, 120, 130, 134, 190, 196, 198, 243, 247, 268, 281, 308, 315, 319, 352, 358, 369, 394, 416, 445, 496, 521, 547, 556, 559, 560, 651, 685]}, "(ζ, ζ, 0)": {"ζ = 0": [0, 0, 0, 68, 68, 127, 138, 170, 170, 172, 215, 269, 271, 277, 327, 357, 367, 371, 376, 420, 422, 436, 436, 481, 547, 560, 560, 565, 668, 702], "ζ = 1/3*": [80, 95, 96, 111, 130, 142, 175, 200, 206, 227, 251, 257, 270, 292, 307, 339, 345, 363, 373, 391, 421, 428, 511, 513, 538, 553, 559, 573, 669, 694], "ζ = 1/2": [73, 87, 105, 120, 130, 134, 190, 196, 198, 243, 247, 268, 281, 308, 315, 319, 352, 358, 369, 394, 416, 445, 496, 521, 547, 556, 559, 560, 651, 685]}, "(0, 0, ζ)": {"ζ = 0": [0, 0, 0, 68, 68, 127, 170, 170, 172, 172, 202, 269, 269, 277, 357, 357, 367, 370, 388, 421, 422, 422, 436, 436, 560, 560, 565, 565, 653, 702], "ζ = 3/4*": [75, 75, 113, 113, 116, 121, 179, 179, 190, 190, 209, 287, 287, 291, 340, 345, 345, 370, 416, 418, 418, 432, 436, 436, 548, 548, 576, 576, 661, 704], "ζ = 3/2": [109, 109, 119, 119, 123, 132, 204, 204, 208, 208, 274, 282, 315, 315, 322, 322, 324, 340, 419, 419, 429, 429, 444, 448, 546, 546, 578, 578, 669, 705]}}, "density_of_states": {"bin_width_cm-1": 40, "percent_of_modes": [0, 2, 11, 7, 9, 6, 6, 9, 8, 9, 7, 2, 5, 8, 6, 0, 3, 3]}, "mean_frequency_cm-1": 336, "mean_frequency_by_element_cm-1": {"La": 133, "Co": 322, "Cr": 322, "O": 408}, "debye_temperature_of_the_mean_frequency_K": 644, "widest_gap_cm-1": 71, "branch_groups": [{"branches": 24, "range_cm-1": [0, 521], "kinetic_energy_percent": {"O": 52, "La": 25, "Co": 12, "Cr": 12}}, {"branches": 4, "range_cm-1": [535, 580], "kinetic_energy_percent": {"O": 92}}, {"branches": 1, "range_cm-1": [651, 677], "kinetic_energy_percent": {"O": 91}}, {"branches": 1, "range_cm-1": [685, 709], "kinetic_energy_percent": {"O": 96}}], "zero_point_energy_meV_per_atom": 62.4, "vibrational_free_energy_meV_per_atom": {"50 K": 62, "100 K": 61, "200 K": 51, "298 K": 34, "600 K": -55, "1000 K": -229}, "vibrational_entropy_J_per_K_mol_atoms": {"50 K": 1.2, "100 K": 4.9, "200 K": 13.1, "298 K": 20.2, "600 K": 35.4, "1000 K": 47.6}, "isochoric_heat_capacity_J_per_K_mol_atoms": {"50 K": 3.0, "100 K": 8.1, "200 K": 15.7, "298 K": 19.6, "600 K": 23.3, "1000 K": 24.3}, "isochoric_specific_heat_at_298_K_J_per_g_K": 0.405, "mean_on_site_force_constant_N_per_m": {"La": 181, "Co": 411, "Cr": 356, "O": 182}, "rms_displacement_along_one_axis_at_298_K_Å": {"La": 0.068, "Co": 0.05, "Cr": 0.053, "O": 0.083}, "rms_displacement_along_one_axis_at_0_K_Å": {"La": 0.033, "Co": 0.033, "Cr": 0.035, "O": 0.057}, "rms_displacement_by_axis_at_298_K_Å": {"La": {"c": 0.069, "perpendicular to c": 0.067}, "Co": {"c": 0.05, "perpendicular to c": 0.051}, "Cr": {"c": 0.053, "perpendicular to c": 0.053}, "O": {"c": 0.09, "perpendicular to c": 0.08}}}, "structure": {"cell": {"a": 5.486, "c": 13.17}, "sites": [["La", "6c", 0, 0, 0.2494], ["Co", "3a", 0, 0, 0], ["Cr", "3b", 0, 0, 0.5], ["O", "18f", 0.0043, 0.444, 0.7493]], "relaxed_in": "r²SCAN+U (U = 2.3 eV on Co and 1 eV on Cr)", "starting_structure": "a calculated one from the Alexandria database"}, "ground_state": {"method": "r²SCAN+U", "program": "dft", "energy_above_hull_meV_per_atom": 0, "magnetic_order": "ferromagnetic"}, "notes_on_the_results": {"notes": ["The optical frequencies at Γ are without the shift of the longitudinal modes, which takes none above the highest.", "The zone's boundary is listed only where a wave doubles the cell. The softest mode there has 76% of its kinetic energy on La and 24% on O. O moves furthest.", "The forces are those of its calculated ferromagnetic order at 0 K."]}, "run_times": {"this_property": ["r²SCAN+U single point (10 atoms, 6×6×6 k-mesh, spin-polarised): 25 s on 4 vCPUs (AMD EPYC).", "r²SCAN+U single point, 50 runs (spin-polarised): from 18 s (10 atoms, 6×6×6 k-mesh) to 56 s (20 atoms, 108 k-points) on 16 vCPUs (AMD EPYC), summing to 33 min.", "PBEsol+U single point, 2 runs (10 atoms, spin-polarised): 10 s (98 k-points) and 20 s (7×7×7 k-mesh) on 4 vCPUs (AMD EPYC).", "PBEsol+U relaxation (10 atoms, 98 k-points, spin-polarised, 5 steps): 13 s on 4 vCPUs (AMD EPYC).", "PBEsol+U single point with band energies (10 atoms, 7×7×7 k-mesh, bands at 91 k-points, spin-polarised): 8 s on 16 vCPUs (AMD EPYC).", "PBEsol+U single point with band energies (10 atoms, 7×7×7 k-mesh, bands at 10 k-points, spin-polarised): 15 s on 4 vCPUs (AMD EPYC).", "PBEsol+U DFPT permittivity and Born charges with their ground state (10 atoms, 6×6×6 k-mesh, further k-points of its own for the field's response, spin-polarised): 35 s on 16 vCPUs (AMD EPYC).", "phonopy, phonon spectrum and thermal properties from given force constants (10 atoms): 2 s on 4 vCPUs (Intel Xeon).", "phonopy, phonon density of states from given force constants (10 atoms): 2 s on 4 vCPUs (Intel Xeon).", "phonopy, phonon dispersion from given force constants (10 atoms): 2 s on 4 vCPUs (Intel Xeon).", "Together these used 9.1 vCPU-hours."]}}